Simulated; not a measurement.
{"series": "CHCCCHCHO*, on the clean faces of conductors", "what_changes": "the face", "about": "These values are gathered from the members' own records, and the series may have further members that aren't given here. A pair of members is compared in the methods that have both. The methods disagree on it if two put it in opposite orders, each by more than any stated margin, and it's otherwise too close to tell if one is within that margin. Signs are counted likewise. A percentage is null where the mean size is within the margin. Agreement between methods doesn't show that they're right.", "quantities": [{"quantity": "the energy of 5 CH4(g) + H2O(g) → CHCCCHCHO* + 9.5 H2(g), in eV", "methods_and_checks": ["Plane-wave PAW DFT. rev-vdW-DF2 made the structures and vibrations, from starts that learned potentials proposed, and r²SCAN+rVV10, optB88-vdW and RPBE are single points on those structures. optB88-vdW is close kin to rev-vdW-DF2, so their agreement shows little, and RPBE has no dispersion, so it binds large fragments too weakly. A star marks what is adsorbed. Each fragment is alone in its cell on a clean face, where a film that grows is crowded and rough. Energies are electronic, with no zero-point energy unless they say so. Against 9 binding energies of H, O and small molecules on Ru, Rh and Ir, derived from measurements, the mean absolute error was 0.33 eV (29% of the mean size) in rev-vdW-DF2, 0.49 (43%) in r²SCAN+rVV10, 0.33 (29%) in optB88-vdW and 0.29 (25%) in RPBE. In rev-vdW-DF2, all of them were too strong. RPBE's error is mostly that of NH₃ and two alkanes, which it binds too weakly or not at all. In rev-vdW-DF2, 7 differences between them of over 0.2 eV (0.61 on average) were 25% off, and 100% had the right sign. So rev-vdW-DF2 missed our pass mark (0.2 eV and 25%, with differences under 50% off and 85% right in sign). Trends between faces are barely tested. No measured case had a halogen, a precursor or a large ligand, or was on Mo or a compound."], "members": [{"member": "Ir(100)", "rev-vdW-DF2": 5.07, "r²SCAN+rVV10": 5.53, "optB88-vdW": 5.21, "RPBE": 7.2}, {"member": "Rh(100)", "rev-vdW-DF2": 5.18, "r²SCAN+rVV10": 5.62, "optB88-vdW": 5.24, "RPBE": 7.32}], "agreement": {"margin": 0.05, "all methods but RPBE": {"on_each_member's_sign": {"agree": 2, "disagree": 0}, "on_each_pair's_order": {"agree": 0, "disagree": 0, "too_close_to_tell": 1}}, "all methods": {"on_each_member's_sign": {"agree": 2, "disagree": 0}, "on_each_pair's_order": {"agree": 0, "disagree": 0, "too_close_to_tell": 1}}, "r²SCAN+rVV10 against rev-vdW-DF2": {"on_each_member's_sign": {"agree": 2, "disagree": 0}, "on_each_pair's_order": {"agree": 1, "disagree": 0}, "mean_difference": 0.45, "mean_absolute_difference_as_percent_of_the_mean_size": 8.8, "mean_absolute_difference_in_changes_between_members_as_percent_of_their_mean_size": 18.2}, "optB88-vdW against rev-vdW-DF2": {"on_each_member's_sign": {"agree": 2, "disagree": 0}, "on_each_pair's_order": {"agree": 0, "disagree": 0, "too_close_to_tell": 1}, "mean_difference": 0.1, "mean_absolute_difference_as_percent_of_the_mean_size": 2.0, "mean_absolute_difference_in_changes_between_members_as_percent_of_their_mean_size": 72.7}, "RPBE against rev-vdW-DF2": {"on_each_member's_sign": {"agree": 2, "disagree": 0}, "on_each_pair's_order": {"agree": 1, "disagree": 0}, "mean_difference": 2.14, "mean_absolute_difference_as_percent_of_the_mean_size": 41.7, "mean_absolute_difference_in_changes_between_members_as_percent_of_their_mean_size": 9.1}}}]}